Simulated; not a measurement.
{"material": "amorphous SiO₂/largely crystalline HfO₂ with an oxide layer of 75% Ba and 25% Eu", "family": "dipole layers between amorphous silica and largely crystalline hafnia", "design": {"dopant": "Eu", "codopant": "Ba", "share": 75}, "added_cations_1e14_per_cm2": {"Ba": 5.44, "Eu": 1.81}, "method": "Learned potentials made this structure. NEP89 quenched the two films, and PET-MAD relaxed them, and then, with every mass set to 25 u, melted the middle of the stack at 5000 K, held it at 3200 K for 4.5 ps, cooled it to 1400 K in 9 ps and then to 100 K, and relaxed it. r²SCAN in VASP at 420 eV (PAW, Γ point, dipole correction) then relaxed it for up to 12 steps, towards 0.12 eV/Å. Atoms tagged 0 stayed where the potentials put them, and those tagged 2 moved as one body. A threshold shift is the vacuum step of a blank, which is the same stack with a layer of HfO₂, less this stack's. The learned potential is poor for open 4f shells, so it melted Y in place of Eu, and only the DFT relaxation tells the two apart. There Eu is trivalent, with its 4f electrons held in the core, so their levels are left out of the gap. Our DFT code has no PAW file of Eu, Gd or Yb with 4f in the core, so VASP calculated these cells. The undoped ones are our DFT code's.", "check_against_measurements": "This method missed its check: for six elements, differences between mean shifts were 0.32 V off, where 0.25 was allowed and predicting no change gives 0.44. That supports a large change's direction, and not its size. The other quantities are unchecked. No measured shift was compared for Ba. No measured shift was compared for Eu.", "limits": "There is no silicon channel, gate metal or fixed charge, and the layer was put at the interface by hand. The potentials have no explicit long-range electrostatics. PET-MAD's energies favour large dipoles more than r²SCAN's do, so it probably exaggerates differences between layers. The slab's free faces can set its gap. The melt's height is fixed by an assumed volume for each oxide, which the added thickness mostly repeats.", "note": "This is one small glass. Its step scatters from glass to glass by 0.6 to 1.2 V, depending on the layer, so only the mean of many is a prediction. A state's shares are of its weight inside VASP's PAW spheres, and another division would give other shares.", "zero_of_the_shifts": "The blank only adds HfO₂ to HfO₂, which should shift nothing, yet its vacuum step lies 0.26 ± 0.05 V from that of the stack with no layer, for an unknown cause. So the zero of these shifts is unsure by about that much, and those from the blank were mostly more negative than the measured ones.", "threshold_shift_of_all_cells_V": {"mean": -1.198, "standard_error": 0.086, "cells": 127, "mean_from_the_stack_with_no_layer": -0.934}, "r2SCAN": {"vacuum_step_hafnia_less_silica_eV": -0.037, "slab_gap_eV": 3.917, "highest_filled_state_shares": {"Si": 0.02, "O": 0.98, "Hf": 0.0, "Eu": 0.0, "Ba": 0.0}, "lowest_empty_state_shares": {"Si": 0.05, "O": 0.27, "Hf": 0.09, "Eu": 0.31, "Ba": 0.29}, "threshold_shift_V": -0.585, "largest_force_left_eV_per_angstrom": 0.071, "dopants": {"Ba": {"effective_coordination_number": 5.62, "oxygen_bond_angstrom": 2.733, "share_of_its_oxygens_on_Si": 0.7, "share_of_its_oxygens_on_Hf": 0.37}, "Eu": {"effective_coordination_number": 4.69, "oxygen_bond_angstrom": 2.241, "share_of_its_oxygens_on_Si": 0.67, "share_of_its_oxygens_on_Hf": 0.33}}, "Si_O_Si_bridges": 42, "oxygens_on_one_Si": 13, "O_O_bonds": 0}, "structure_from_the_learned_potentials": {"cell_angstrom": [10.5, 10.5, 30.0], "elements": "Si O O Si Si O O O O Si O O O Si O Si O Si O O O O Si O Si Si Si Si O O Si O O O Si Si Si Si O O O O Si O O O Si O O O O O O O O Si O O O O O O O O O Si O Si O Si O Si O O O Hf O O Hf O Hf Hf Hf O O Hf Hf O Hf O O O Hf O Hf O O O O O Hf Hf O O Hf O Hf O O O O O O Hf Hf O O Hf O O O O O Hf O Hf O O O Hf O Hf O O O Hf Hf O O Hf O O O O Eu O O O Ba O Ba O O Ba Ba O O O Eu Ba Ba", "tags": "01111010111010101101110001110011001101001000010100111111110111100010000121221121212121122221121111212221221111211112212212112222221221121211212111111111111111111", "positions_angstrom": [[6.169, 8.598, 8.662], [1.693, 1.613, 14.158], [9.745, 3.107, 10.057], [9.951, 10.1, 11.32], [9.338, 4.577, 14.141], [3.147, 6.063, 6.903], [3.033, 5.207, 10.983], [7.966, 6.501, 6.159], [5.281, 8.021, 9.896], [7.664, 8.255, 12.187], [0.219, 5.347, 14.603], [3.481, 0.656, 8.322], [9.454, 3.156, 14.884], [1.668, 5.991, 7.593], [6.29, 9.131, 12.019], [1.436, 3.488, 6.294], [1.01, 9.729, 11.82], [0.39, 0.328, 17.314], [7.749, 8.847, 8.853], [10.215, 1.067, 12.255], [4.956, 1.232, 10.353], [1.742, 7.311, 11.634], [9.06, 3.06, 6.639], [9.16, 4.525, 7.284], [2.323, 1.757, 8.51], [10.251, 3.962, 11.367], [6.632, 5.908, 14.142], [1.775, 6.074, 10.575], [2.502, 4.258, 5.281], [5.231, 5.897, 5.503], [8.836, 7.889, 9.599], [9.13, 4.422, 12.495], [0.892, 1.212, 9.032], [1.892, 6.64, 9.073], [4.962, 8.342, 11.495], [1.163, 1.671, 12.63], [6.396, 6.218, 6.647], [2.152, 8.756, 12.29], [6.425, 4.864, 7.584], [9.197, 1.808, 7.673], [7.994, 5.281, 14.816], [5.918, 7.503, 7.502], [6.14, 3.351, 7.007], [2.119, 2.193, 6.958], [5.834, 2.175, 8.076], [3.003, 2.757, 9.656], [3.899, 4.96, 5.93], [3.614, 9.214, 11.653], [10.445, 3.09, 5.699], [4.702, 3.563, 6.258], [2.372, 8.553, 13.882], [4.424, 3.038, 12.128], [0.346, 5.329, 10.742], [0.95, 3.29, 12.265], [5.586, 6.422, 15.268], [3.694, 2.072, 11.014], [4.886, 6.93, 12.224], [9.228, 0.537, 10.071], [7.493, 2.953, 6.124], [5.931, 4.626, 13.358], [7.951, 7.268, 10.884], [10.028, 8.721, 10.208], [2.519, 1.282, 11.747], [9.209, 6.753, 8.491], [0.376, 6.528, 6.672], [5.028, 0.92, 8.741], [8.844, 9.33, 12.382], [9.854, 1.72, 9.155], [5.696, 10.062, 8.241], [9.309, 6.097, 7.042], [1.32, 4.409, 7.654], [4.954, 3.268, 13.712], [7.415, 10.092, 22.902], [0.248, 5.957, 18.894], [2.162, 2.357, 24.667], [5.666, 3.728, 23.192], [9.18, 6.172, 20.937], [7.458, 0.639, 18.966], [3.917, 6.312, 24.295], [2.183, 8.66, 21.052], [2.165, 3.727, 23.194], [5.592, 10.008, 19.111], [9.164, 8.978, 23.194], [5.676, 6.14, 20.776], [5.668, 5.167, 24.718], [7.413, 1.983, 20.595], [0.44, 7.274, 20.601], [7.414, 7.566, 22.71], [0.417, 6.314, 24.295], [0.412, 7.566, 22.71], [9.165, 7.608, 24.668], [7.463, 8.6, 18.988], [2.241, 9.906, 19.389], [5.667, 10.417, 24.717], [2.122, 4.624, 19.164], [0.355, 1.746, 16.654], [4.154, 5.928, 18.7], [9.218, 3.446, 21.117], [2.162, 7.607, 24.67], [0.394, 0.635, 18.975], [2.164, 8.978, 23.196], [7.417, 6.313, 24.294], [3.91, 7.566, 22.711], [5.682, 9.956, 17.09], [0.415, 1.064, 24.292], [0.415, 10.091, 22.904], [0.43, 2.085, 20.62], [5.677, 8.686, 20.938], [2.13, 0.9, 20.809], [2.215, 6.158, 20.528], [0.411, 2.315, 22.708], [5.86, 4.034, 17.341], [3.856, 8.639, 19.033], [9.179, 4.724, 19.542], [7.385, 7.301, 20.578], [9.165, 10.416, 24.718], [3.909, 2.315, 22.709], [5.788, 4.613, 19.301], [0.417, 4.842, 22.905], [2.166, 10.416, 24.718], [2.106, 3.447, 21.024], [5.662, 2.358, 24.663], [7.631, 3.342, 19.119], [3.992, 7.27, 20.502], [2.168, 5.165, 24.719], [3.916, 1.064, 24.293], [9.162, 2.358, 24.664], [3.916, 4.842, 22.904], [5.663, 7.608, 24.666], [9.166, 3.729, 23.192], [3.84, 0.666, 18.981], [7.416, 1.065, 24.291], [3.914, 10.091, 22.904], [9.189, 0.907, 20.813], [2.114, 4.779, 17.045], [5.665, 8.979, 23.194], [3.892, 2.049, 20.564], [7.411, 2.318, 22.707], [3.833, 3.453, 19.127], [9.086, 9.913, 19.39], [9.166, 5.167, 24.718], [9.127, 8.69, 21.032], [7.416, 4.844, 22.902], [5.646, 0.931, 20.692], [1.092, 3.294, 15.454], [3.741, 3.828, 14.694], [5.71, 3.422, 20.996], [7.367, 7.225, 13.439], [7.488, 2.222, 16.462], [5.629, 2.027, 14.425], [7.277, 8.302, 16.415], [7.506, 5.873, 19.013], [0.432, 8.612, 19.127], [2.882, 5.944, 13.471], [0.837, 7.314, 16.776], [0.366, 3.448, 19.104], [9.524, 9.915, 17.182], [1.763, 9.942, 17.175], [4.304, 5.062, 16.563], [5.476, 5.171, 10.53], [3.669, 0.06, 15.188]]}, "structure_after_r2SCAN": {"cell_angstrom": [10.5, 10.5, 30.0], "elements": "Si O O Si Si O O O O Si O O O Si O Si O Si O O O O Si O Si Si Si Si O O Si O O O Si Si Si Si O O O O Si O O O Si O O O O O O O O Si O O O O O O O O O Si O Si O Si O Si O O O Hf O O Hf O Hf Hf Hf O O Hf Hf O Hf O O O Hf O Hf O O O O O Hf Hf O O Hf O Hf O O O O O O Hf Hf O O Hf O O O O O Hf O Hf O O O Hf O Hf O O O Hf Hf O O Hf O O O O Eu O O O Ba O Ba O O Ba Ba O O O Eu Ba Ba", "tags": "01111010111010101101110001110011001101001000010100111111110111100010000121221121212121122221121111212221221111211112212212112222221221121211212111111111111111111", "positions_angstrom": [[6.169, 8.598, 8.662], [1.909, 1.475, 14.045], [9.768, 3.096, 10.055], [10.021, 10.079, 11.293], [9.481, 4.486, 14.152], [3.147, 6.063, 6.903], [3.149, 5.176, 10.857], [7.966, 6.501, 6.159], [5.286, 8.02, 9.901], [7.731, 8.244, 12.137], [0.392, 5.203, 14.581], [3.481, 0.656, 8.322], [9.537, 3.078, 14.923], [1.668, 5.991, 7.593], [6.33, 9.081, 12.017], [1.436, 3.488, 6.294], [1.038, 9.612, 11.938], [0.662, -0.129, 17.061], [7.749, 8.847, 8.853], [10.344, 1.054, 12.148], [5.012, 1.197, 10.339], [1.802, 7.207, 11.646], [9.06, 3.06, 6.639], [9.16, 4.525, 7.284], [2.323, 1.757, 8.51], [10.358, 3.89, 11.368], [6.796, 5.813, 13.995], [1.847, 6.022, 10.547], [2.502, 4.258, 5.281], [5.231, 5.897, 5.503], [8.881, 7.92, 9.565], [9.26, 4.313, 12.513], [0.892, 1.212, 9.032], [1.892, 6.64, 9.073], [5.006, 8.263, 11.52], [1.316, 1.583, 12.554], [6.396, 6.218, 6.647], [2.175, 8.61, 12.385], [6.425, 4.864, 7.584], [9.197, 1.808, 7.673], [8.168, 5.288, 14.748], [5.918, 7.503, 7.502], [6.14, 3.351, 7.007], [2.119, 2.193, 6.958], [5.834, 2.175, 8.076], [3.057, 2.766, 9.608], [3.899, 4.96, 5.93], [3.659, 9.106, 11.807], [10.445, 3.09, 5.699], [4.702, 3.563, 6.258], [2.391, 8.291, 13.957], [4.51, 3.036, 12.026], [0.438, 5.254, 10.736], [1.1, 3.216, 12.213], [5.735, 6.325, 15.095], [3.76, 2.064, 10.952], [5.004, 6.822, 12.201], [9.234, 0.52, 10.056], [7.493, 2.953, 6.124], [6.182, 4.487, 13.211], [8.023, 7.269, 10.835], [10.104, 8.744, 10.143], [2.607, 1.186, 11.604], [9.209, 6.753, 8.491], [0.376, 6.528, 6.672], [5.028, 0.92, 8.741], [8.888, 9.34, 12.328], [9.854, 1.72, 9.155], [5.696, 10.062, 8.241], [9.309, 6.097, 7.042], [1.32, 4.409, 7.654], [5.198, 3.118, 13.564], [7.803, 9.564, 22.606], [0.608, 5.509, 18.674], [2.549, 1.828, 24.372], [6.053, 3.2, 22.896], [9.546, 5.669, 20.683], [7.854, 0.16, 18.714], [4.305, 5.783, 23.999], [2.593, 8.188, 20.769], [2.553, 3.198, 22.899], [5.96, 9.55, 18.854], [9.552, 8.45, 22.899], [6.066, 5.657, 20.532], [6.056, 4.638, 24.422], [7.798, 1.494, 20.316], [0.804, 6.794, 20.332], [7.802, 7.038, 22.415], [0.805, 5.785, 23.999], [0.8, 7.037, 22.414], [9.553, 7.079, 24.372], [7.816, 8.138, 18.75], [2.615, 9.448, 19.12], [6.055, 9.888, 24.422], [2.502, 4.195, 18.979], [0.333, 1.233, 16.358], [4.476, 5.474, 18.593], [9.601, 2.941, 20.818], [2.55, 7.078, 24.374], [0.722, 0.191, 18.705], [2.552, 8.449, 22.9], [7.805, 5.785, 23.998], [4.298, 7.037, 22.416], [6.065, 9.63, 16.836], [0.803, 0.535, 23.997], [0.803, 9.562, 22.608], [0.794, 1.606, 20.331], [6.042, 8.193, 20.668], [2.492, 0.426, 20.51], [2.569, 5.693, 20.338], [0.799, 1.786, 22.412], [6.209, 3.71, 17.093], [4.233, 8.183, 18.749], [9.55, 4.26, 19.279], [7.757, 6.804, 20.311], [9.553, 9.888, 24.422], [4.296, 1.786, 22.413], [6.167, 4.147, 19.079], [0.805, 4.314, 22.609], [2.554, 9.887, 24.423], [2.481, 2.949, 20.747], [6.05, 1.83, 24.368], [7.975, 2.876, 18.861], [4.364, 6.812, 20.25], [2.556, 4.637, 24.424], [4.303, 0.536, 23.997], [9.55, 1.83, 24.368], [4.303, 4.313, 22.609], [6.051, 7.079, 24.37], [9.553, 3.2, 22.896], [4.21, 0.208, 18.705], [7.804, 0.536, 23.995], [4.302, 9.562, 22.609], [9.57, 0.411, 20.56], [2.425, 4.437, 16.903], [6.052, 8.45, 22.898], [4.262, 1.572, 20.273], [7.798, 1.789, 22.412], [4.206, 2.993, 18.86], [9.454, 9.426, 19.16], [9.554, 4.638, 24.422], [9.514, 8.175, 20.753], [7.804, 4.315, 22.606], [6.021, 0.452, 20.392], [1.214, 3.013, 15.507], [4.019, 3.639, 14.564], [6.082, 2.916, 20.726], [7.514, 7.164, 13.342], [7.706, 1.744, 16.267], [5.88, 1.82, 14.15], [7.7, 7.934, 16.202], [7.885, 5.401, 18.761], [0.844, 8.178, 18.895], [2.966, 5.657, 13.377], [1.132, 7.025, 16.498], [0.76, 2.984, 18.815], [9.899, 9.311, 16.982], [2.107, 9.616, 16.9], [4.614, 4.847, 16.41], [5.622, 5.116, 10.475], [4.011, -0.198, 15.058]]}, "run_times": ["melt and quench of 2 cells with the learned potential PET-MAD, 64 runs (161 atoms): 1,944 to 5,264 s each on 4 vCPUs (AMD EPYC, Intel Xeon).", "r²SCAN relaxation in VASP, 128 runs (161 atoms): 1,142 to 6,429 s each on 16 vCPUs (AMD EPYC, Intel Xeon).", "HSE06 single point in VASP, 4 runs (161 atoms): 1,401 to 2,580 s each on 16 vCPUs (AMD EPYC)."]}